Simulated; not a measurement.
{"formula": "CsBBr4", "space_group": "Cmcm", "property": "electric field gradients and quadrupole couplings", "method": {"name": "r²SCAN+rVV10", "program": "dft", "known_error": "In our tests on 74 crystals, 83 quadrupole couplings of various elements lay typically 10% from the measured ones, and within 25% four times in five, though small ones can be far off."}, "notes": ["The gradients are for atoms at rest. Vzz is the tensor's principal value of largest size. A coupling is the size of eQVzz/h, for the isotope's tabulated quadrupole moment Q (Stone, IAEA, INDC(NDS)-0833, 2021). A site's number counts its element's sites in the structure's order.", "The remaining notes are on the crystal's structure and ground state.", "The gap of a halide in r²SCAN+rVV10 is typically 25 to 35% too narrow, by our tests."], "caution": "Some of these results are doubtful; see the notes after them.", "values": {"sites": {"Cs": {"Vzz_1e21_V_per_m2": 2.47, "asymmetry": 0.61, "isotope": "133Cs", "quadrupole_coupling_size_MHz": 0.205, "highest_NQR_line_MHz": 0.042}, "B": {"Vzz_1e21_V_per_m2": -0.008, "asymmetry": 0.8, "isotope": "11B", "quadrupole_coupling_size_MHz": 0.0078, "highest_NQR_line_MHz": 0.0043}, "Br1": {"Vzz_1e21_V_per_m2": 47.8, "asymmetry": 0.06, "Vzz_axis": "towards a neighbouring B", "isotope": "79Br", "quadrupole_coupling_size_MHz": 357, "highest_NQR_line_MHz": 179}, "Br2": {"Vzz_1e21_V_per_m2": 47.8, "asymmetry": 0.09, "Vzz_axis": "towards a neighbouring B", "isotope": "79Br", "quadrupole_coupling_size_MHz": 357, "highest_NQR_line_MHz": 179}}}, "structure": {"cell": {"a": 9.995, "b": 8.964, "c": 10.514}, "sites": [["Cs", "4c", 0, 0.2108, 0.25], ["B", "4c", 0, 0.6998, 0.25], ["Br", "8f", 0, 0.1671, 0.5945], ["Br", "8g", 0.1647, 0.568, 0.25]], "relaxed_in": "r²SCAN+rVV10", "starting_structure": "a calculated one, made by putting other elements into a structure from the Materials Project or the Crystallography Open Database and relaxing it with the learned potential PET-OMat"}, "ground_state": {"method": "r²SCAN+rVV10", "program": "dft", "energy_above_hull_meV_per_atom": 58, "magnetic_order": "none"}, "notes_on_the_results": {"notes": ["By Löwdin's projections, Br1's p orbital along the axis of Vzz holds 1.40 electrons, and the two across it 1.90 each on average; Br2's p orbital along the axis of Vzz holds 1.40 electrons, and the two across it 1.89 each on average. These counts move charge from anions to cations, so they compare only between sites with like neighbours, and to about 0.03 electron. In our tests such counts followed large changes of a gradient, but not always those of about 10%.", "Where the asymmetry is near 1, Vzz's sign and axis say little.", "The remaining notes are on the crystal's structure and ground state.", "The crystal lies 58 meV per atom above another structure of this formula, one built by analogy with a form of CsFeI₄, in space group P2_1/c."]}, "run_times": {"this_property": ["r²SCAN+rVV10 single point with electric field gradients (12 atoms, 96 k-points): 32 s on 4 vCPUs (Intel Xeon).", "r²SCAN+rVV10 single point (12 atoms, 96 k-points): 38 s on 4 vCPUs (Intel Xeon).", "Together these used 4.7 vCPU-minutes."]}}